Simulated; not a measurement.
{"formula": "PdSnF6", "space_group": "R-3", "property": "lattice thermal conductivity", "of": {"temperature_K": 600}, "method": {"name": "the phonons' Boltzmann equation with three-phonon, four-phonon and isotope scattering but none by spins, and wave-like tunnelling between branches, on forces from r²SCAN", "program": "The DFT code, phono3py 4.13 and FourPhonon 1.3, with our own scripts for the force constants", "known_error": "In our tests near 300 K, some in PBEsol, crystals that were too anharmonic for this method or had imaginary modes came out at 0.3 to 4 times the measured value."}, "notes": ["The crystal is taken as perfectly ordered, and any mixing of its elements on one kind of site, as in a solid solution, would usually lower the conductivity, and greatly if their masses differ widely.", "The forces are those of the antiferromagnetic state that was calculated, at 0 K. Heat that the spins carry is left out, and so is their scattering of phonons. That scattering would lower the lattice's part, above all where the spins are disordered. In our test at 300 K, MnF₂, MnO and MnTe, and NiO and Fe₂O₃ with a U, came out at 0.7 to 1.4 times their measured conductivities, but Cr₂O₃ at 3.4 times.", "Wavevectors q are in the reciprocal axes of the conventional cell.", "The values leave out spin–orbit coupling.", "The remaining notes are on the crystal's structure and ground state.", "r²SCAN can choose the wrong magnetic order, or give one to a crystal that really has none."], "caution": "Some of these results are doubtful; see the notes after them.", "values": {"conductivity_W_per_m_K": null}, "structure": {"cell": {"a": 5.182, "c": 14.554}, "sites": [["Pd", "3a", 0, 0, 0], ["Sn", "3b", 0, 0, 0.5], ["F", "18f", 0.0182, 0.3605, 0.2454]], "relaxed_in": "r²SCAN", "starting_structure": "a calculated one, made by putting other elements into a structure from the Materials Project or the Crystallography Open Database and relaxing it with the learned potential PET-OMat"}, "ground_state": {"method": "r²SCAN", "program": "dft", "energy_above_hull_meV_per_atom": 0, "magnetic_order": "antiferromagnetic"}, "notes_on_the_results": {"notes": ["The conductivity isn't settled, since at 600 K the calculated widths of its phonons are on average 8.1% of their frequencies, and we trust this perturbation theory only up to 8%. The fitted force constants give no imaginary phonon.", "The solution itself came to 2.49 W/(m K), as a mean over directions. That and the figures below may be far off, and count as no values. In our tests, crystals that were too anharmonic mostly came out at 0.4 to 0.9 times their measured conductivities, but CuI at 4 times. The force constants were fitted to the forces in 84 randomly displaced supercells, with Born charges found by perturbation theory with PBEsol+U, on the crystal as relaxed in that, with a U of 3.5 eV on Pd.", "By direction, the solution came to 2.23 W/(m K) in the plane of a and b, and 3.02 along c.", "The heat capacity is 2.80 MJ/(m³ K). In displacements as large as classical thermal motion's, the cubic forces are 29% of the harmonic ones. The strongest bonds set that figure, which says little of a loosely held atom. Over all the modes, most of which carry little heat, the phonons' widths are on average 8.1% of their frequencies. Four-phonon collisions make 32% of the scattering of those that carry the heat.", "Half of the heat is carried by phonons below 46 cm⁻¹, and nine tenths below 108, in a spectrum that reaches 619 and whose widest gap runs from 342 to 466. Half is carried by free paths of over 8.7 nm, in modes that hold 1.8% of the heat capacity. Half is carried by phonons that are faster than 2.7 km/s, and half by those that live longer than 3.3 ps. These medians follow whichever modes still carry the heat, so more scattering can raise them.", "By frequency, in steps of 20 cm⁻¹ from zero, the shares of the heat are 16, 25, 25, 17, 5, 3, 2, 1 and 1%, with 5% above 180. By branch, counted from the lowest at each wavevector, the first 6 carry 38, 34, 16, 2, 1 and 2%, and the other 18 together 7%.", "These are the 8 modes with the largest shares of the heat on this mesh of 1,089 wavevectors, each with its number of equivalent wavevectors, its frequency, speed and lifetime, and their joint share: branch 1 at q = (1/11, 0, 0), ×6, 12 cm⁻¹, 3.2 km/s, 30 ps, 5.0%; branch 2 at q = (1/11, 0, 0), ×6, 16 cm⁻¹, 3.8 km/s, 21 ps, 5.0%; branch 2 at q = (0, 1/11, 1/3), ×6, 19 cm⁻¹, 3.1 km/s, 16 ps, 2.5%; branch 3 at q = (1/11, 0, 0), ×6, 23 cm⁻¹, 4.2 km/s, 8.1 ps, 2.3%; branch 1 at q = (0, 1/11, 1/3), ×6, 16 cm⁻¹, 2.2 km/s, 24 ps, 1.9%; branch 1 at q = (2/11, 0, 0), ×6, 24 cm⁻¹, 3.2 km/s, 9.4 ps, 1.2%; branch 1 at q = (1/11, 1/11, 0), ×6, 17 cm⁻¹, 1.9 km/s, 22 ps, 1.1%; branch 2 at q = (1/11, 0, 1/3), ×6, 31 cm⁻¹, 3.5 km/s, 5.2 ps, 1.1%. The modes nearest Γ also stand for the longer waves that the mesh misses, so their shares, and those of the lowest frequencies, depend on the mesh. The four-phonon rates are sampled at random, so the lifetime and share of a mode that is scattered mostly that way can be far off.", "It would be 43% higher without four-phonon scattering, the same with one isotope of each element, and 1% lower by relaxation times, which treat every collision as resisting the flow. Tunnelling between modes gives 18% of it, or 0.44 W/(m K), which is left out of the shares of the heat above. Our own correction for the longest sound waves, which phono3py's mesh samples poorly, gives 8% of the conductivity. In grains of 100 nm, whose walls scatter every phonon, it is 2.18 W/(m K), or 88% as much. That includes 0.44 W/(m K) of tunnelling, which was calculated again with the walls' scattering added to the modes' widths. Of the heat in those grains, tunnelling aside, half is carried below 51 cm⁻¹ and nine tenths below 120, and the lowest three branches carry 86%. With tunnelling, the conductivity within such a grain is 1.96 W/(m K) along a, 1.96 along b and 2.61 along c. Tunnelling isn't calculated again for the mean values without four-phonon scattering and with one isotope of each element, but is held at 0.44 W/(m K).", "By the fitted force constants, the lowest optical mode at Γ is 121 cm⁻¹, with 100% of its kinetic energy on F; and the lowest mode of the waves that double the cell, at q = (0, 1/2, 1), is 54 cm⁻¹, with 38% of its kinetic energy on Sn, 37% on Pd and 25% on F. A mode can be low because its atoms are heavy, so these shares needn't show which atom is held most loosely.", "At 600 K its phonons are strongly damped. Heat then also shifts their frequencies, which is left out, and can change the value by a third or more.", "A separate calculation of its harmonic spectrum, by frozen waves, found no imaginary mode at its own wavevectors.", "The remaining notes are on the crystal's structure and ground state.", "Without a U, the gap in r²SCAN of a compound with moments on an open d shell can be several times too narrow."]}, "run_times": {"this_property": ["Drawing of randomly displaced supercells: 2 s on 4 vCPUs (Intel Xeon).", "r²SCAN single point, 88 runs (spin-polarised): from 9 s (48 atoms, 6 k-points) to 39 s (80 atoms, 2×2×2 k-mesh) on 16 vCPUs (AMD EPYC), summing to 31 min.", "PBEsol+U single point (16 atoms, 49 k-points, spin-polarised): 8 s on 4 vCPUs (AMD EPYC).", "PBEsol+U single point (16 atoms, 196 k-points, spin-polarised): 8 s on 16 vCPUs (AMD EPYC).", "PBEsol+U relaxation (16 atoms, 49 k-points, spin-polarised, 6 steps): 7 s on 16 vCPUs (AMD EPYC).", "PBEsol+U single point with band energies, 2 runs (16 atoms, 196 k-points, spin-polarised): 8 s (bands at 10 k-points) and 12 s (bands at 47 k-points) on 16 vCPUs (AMD EPYC).", "PBEsol+U DFPT permittivity and Born charges with their ground state (16 atoms, 64 k-points, further k-points of its own for the field's response, spin-polarised): 18 s on 16 vCPUs (AMD EPYC).", "phono3py and FourPhonon, phonon Boltzmann transport with three-phonon scattering and randomly sampled four-phonon processes, after a fit of force constants to given forces (8 atoms, 1,089 three-phonon q-points): 3.0 min on 16 vCPUs (Intel Xeon).", "Together these used 9.2 vCPU-hours."]}}